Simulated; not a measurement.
{"formula": "InAlF4", "space_group": "P4/mmm", "property": "band gap", "method": {"name": "HSE06, without phonons or spin–orbit coupling, but for the values that name the coupling", "program": "dft", "known_error": "In our tests on 31 oxides and halides of Zn, Cd, Ga, In, Ge, Sn or Sb, HSE06's gap was nearly always narrower than the measured one, by 0.55 eV on average."}, "caution": "The crystal's structure or ground state is in some doubt; see the notes after the results.", "values": {"band_gap_eV": 3.92, "gap_type": "indirect", "valence_top_at": "M", "conduction_bottom_at": "X", "least_direct_gap_eV": 4.14, "least_direct_gap_at": "X", "band_gap_with_spin_orbit_eV": 3.9}, "structure": {"cell": {"a": 3.636, "c": 6.336}, "sites": [["In", "1a", 0, 0, 0], ["Al", "1d", 0.5, 0.5, 0.5], ["F", "2e", 0, 0.5, 0.5], ["F", "2h", 0.5, 0.5, 0.2197]], "relaxed_in": "r²SCAN", "starting_structure": "a calculated one from the Alexandria database"}, "ground_state": {"method": "r²SCAN", "program": "dft", "energy_above_hull_meV_per_atom": 43, "band_gap_eV": 3.5, "magnetic_order": "none"}, "notes_on_the_results": {"notes": ["The gap with spin–orbit coupling is HSE06's, less the 0.02 eV that the coupling takes from the gap in r²SCAN on this structure.", "The remaining notes are on the crystal's structure and ground state.", "Another structure of this formula, one built by analogy with a form of TlAlF₄, in space group Imma, lies 22 meV per atom below the crystal."]}, "run_times": {"this_property": ["HSE06 single point with band energies (6 atoms, 75 k-points, bands at 6 k-points): 7 s on 16 vCPUs (AMD EPYC).", "r²SCAN+SOC single point with band energies (6 atoms, 100 k-points, with a search for the band edges over many further k-points): 5 s on 16 vCPUs (AMD EPYC).", "Together these used 3.2 vCPU-minutes.", "Of these, the runs added for a study of the band edges with spin–orbit coupling (methods run: r²SCAN+SOC) used 80 vCPU-seconds.", "A calculation may also rest on runs that weren't added for it."]}}